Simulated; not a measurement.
{"formula": "Nb2IrPd", "space_group": "P4/mmm", "property": "plasma frequency and Fermi velocity", "method": {"name": "r²SCAN", "program": "The DFT code and BoltzTraP2 26.3.1", "known_error": "In our tests on 28 metals, its plasma frequencies missed the measured ones by 13% in the median and were mostly too high, most of all in the magnets Fe and FeSn, at 1.7 and 2.6 times the measured."}, "notes": ["BoltzTraP2 interpolated the bands from 300 irreducible k-points. The sums over the Fermi surface are at 300 K, without spin–orbit coupling. The plasma frequency is Drude's, unscreened. All electrons are taken to have one mean free path λ, which isn't calculated. Correlations that make electrons heavier are left out."], "values": {"plasma_frequency_eV": 6.46, "rms_fermi_velocity_1e5_m_per_s": 5.64, "resistivity_times_mean_free_path_1e-16_ohm_m2": 7.09, "lowest_plasma_frequency_eV": 5.43, "highest_plasma_frequency_eV": 6.93, "resistivity_times_mean_free_path_along_best_axis_1e-16_ohm_m2": 6.19, "resistivity_times_mean_free_path_along_worst_axis_1e-16_ohm_m2": 9.99}, "structure": {"cell": {"a": 2.828, "c": 8.002}, "sites": [["Nb", "2g", 0, 0, 0.2411], ["Ir", "1c", 0.5, 0.5, 0], ["Pd", "1d", 0.5, 0.5, 0.5]], "relaxed_in": "r²SCAN", "starting_structure": "a calculated one from the Alexandria database"}, "ground_state": {"method": "r²SCAN", "program": "dft", "energy_above_hull_meV_per_atom": 38, "magnetic_order": "none"}, "notes_on_the_results": {"notes": ["The plasma frequency is 6.93 eV in the ab plane and 5.43 along c, with a root mean square of 6.46. On their own k-mesh, these sums have 0.80 states per eV and atom at the Fermi level.", "The resistivity times λ is 6.19 × 10⁻¹⁶ Ω m² in the ab plane and 9.99 along c, with a harmonic mean of 7.09."]}, "run_times": {"this_property": ["r²SCAN single point with band energies, 3 runs (4 atoms, 726 k-points): from 9 s (bands at 115 k-points) to 17 s (bands at 320 k-points) on 4 vCPUs (AMD EPYC), summing to 37 s.", "BoltzTraP2, band interpolation and Boltzmann transport, 2 runs (4 atoms, 5 bands): 12 s (300 irreducible k-points) and 13 s (115 irreducible k-points) on 4 vCPUs (AMD EPYC).", "Together these used 4.1 vCPU-minutes."]}}